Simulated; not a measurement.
{"formula": "Eu2Pd2In", "space_group": "C2/c", "property": "orbital make-up of the electronic states", "method": {"name": "r²SCAN, with Löwdin's projections of the states", "program": "our DFT code", "known_error": "In our tests on 61 crystals, our DFT code and VASP agreed within 0.05 eV on a centre and 1 point on a share nine times in ten, but another choice of orbitals often changes a share by 10 to 60% of itself, and typically moves a centre by 0.1 eV, or by 0.3 for an early metal's d and 0.7 for a metal's p."}, "notes": ["Our DFT code projects the states on free atoms' orbitals, made orthogonal by Löwdin's method, and our own script averages over energy, so counts and shares are approximate.", "A shell's centre is the mean energy of the middle 80% of its filled states, over all its element's atoms, and its marks are the means around their 10% and 90% points. Its count includes its share of the bonds, so a formally empty shell has one too.", "Energies are from the Fermi level, and states are counted down to −12 eV, or −17 for Eu 5d, In 5s and In 5p. A shell may have gaps between its marks, so its centre is a mean and needn't be a level. Weight in a distant band can pull a mark far out, and the centre too.", "Densities of states are of both spins, and are converged to about 5%, except beside narrow peaks and in dips. Those at the Fermi level are averaged over about 0.1 eV, so beside a steep edge they take in its tail.", "The rest of the states lies in shells that aren't named, such as most elements' outer s, or in no orbital, as between the atoms. Most metals' empty p shells aren't projected on, so their neighbours' counts and shares take in part of that weight.", "The d shell of Eu is wide enough to take in part of the neighbours' states, so its weight in the filled states and at the Fermi level can be too high.", "These states are calculated without spin–orbit coupling, which would split Eu 4f and In 5p.", "The remaining notes are on the crystal's structure and ground state.", "r²SCAN puts Eu's filled 4f levels too high, which narrows the gap of a compound of divalent Eu or closes it, and its volume can be 5% too small.", "r²SCAN can choose the wrong magnetic order in a metal."], "caution": "The crystal's structure or ground state is in some doubt; see the notes after the results.", "structure": {"cell": {"a": 10.294, "b": 5.865, "c": 8.267, "beta": 104.8}, "sites": [["Eu", "8f", 0.1475, 0.1462, 0.1475], ["Pd", "8f", 0.1352, 0.363, 0.5024], ["In", "4e", 0, 0.65, 0.25]], "relaxed_in": "r²SCAN", "starting_structure": "a calculated one from the Materials Project"}, "values": {"filled_shells": {"Eu 5d": {"electrons_per_atom": 1.5, "centre_eV": -2.35, "lower_mark_eV": -5.4, "upper_mark_eV": -0.4}, "Eu 4f": {"electrons_per_atom": 6.8, "centre_eV": -0.36, "lower_mark_eV": -0.5, "upper_mark_eV": -0.3}, "Pd 4d": {"electrons_per_atom": 9.3, "centre_eV": -3.06, "lower_mark_eV": -3.9, "upper_mark_eV": -2.1}, "In 5s": {"electrons_per_atom": 1.1, "centre_eV": -5.87, "lower_mark_eV": -6.9, "upper_mark_eV": -1.8}, "In 5p": {"electrons_per_atom": 2.1, "centre_eV": -2.18, "lower_mark_eV": -4.1, "upper_mark_eV": -0.3}}, "states_at_the_fermi_level_per_eV_per_atom": 0.65, "mean_states_per_eV_per_atom_in_ranges_from_the_fermi_level": {"−1.5 to 0 eV": 2.23, "−0.3 to 0 eV": 2.56, "0 to 0.3 eV": 0.56, "0 to 1.5 eV": 0.65}, "shares_at_the_fermi_level_percent": {"Eu 4f": 35, "Eu 5d": 27, "In 5p": 18, "Pd 4d": 11, "In 5s": 1, "the rest": 9}, "states_at_the_fermi_level_per_eV_per_atom_of_its_element": {"Eu 5d": 0.43, "Eu 4f": 0.56, "Pd 4d": 0.17, "In 5s": 0.034, "In 5p": 0.57}}, "ground_state": {"method": "r²SCAN", "program": "our DFT code", "energy_above_hull_meV_per_atom": 0, "magnetic_order": "ferromagnetic"}, "notes_on_the_results": {"notes": ["Within 1.5 eV of the Fermi level the density of states, per eV and atom and averaged over about 0.1 eV, is highest (10.78) at −0.35 eV. It stays above half of that from −0.47 to −0.23 eV. Within 1.5 eV of the Fermi level it is lowest (0.36) at −1.25 eV.", "The remaining notes are on the crystal's structure and ground state.", "Learned potentials relaxed some other structures of this formula and put them higher, and DFT didn't calculate them, so one may still be lower."]}, "run_times": {"this_property": ["Our DFT code, r²SCAN single point with density of states (10 atoms, 245 k-points, 1,521-point k-mesh for the density of states, spin-polarised): 3.0 min on 16 vCPUs (AMD EPYC)."]}}